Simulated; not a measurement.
{"formula": "CuMn2(PO4)3", "space_group": "P-1", "property": "relaxed structure and formation energy", "method": {"name": "r²SCAN+U (U = 3 eV on Cu and 1.7 eV on Mn)", "program": "dft", "known_error": "On oxides, oxysalts and halides of mono- and divalent Cu in our tests, each left out of the fit of its elements' energies, it missed measured formation enthalpies by 0.02 eV per atom on average. Its competing phases and elements may have used any of our builds. Put on one zero, their energies agreed within 0.13 meV per atom in nine of ten, but about one magnetic run in fifty ended in another state."}, "notes": ["A learned potential took the relaxation's first steps, and DFT finished it. No distortion of lower symmetry was looked for, except any that an order of spins or orbitals brings, so the crystal may be unstable against one.", "The hull is built from a list of measured and predicted phases of these elements, in the same method. Most of those were relaxed by a learned potential and then loosely by DFT, which in a few left the potential's cell as it was.", "The energies of the metals with a U, and of O₂, F₂ and Cl₂, each have a shift that is fitted to measured formation enthalpies.", "A label such as Cu1 counts that element's sites, in the structure's order.", "The formation energy is relative to Cu's fitted energy, Mn's fitted energy, black P (measured enthalpies usually start from red P or else from white P, which lies higher) and O₂'s fitted energy.", "In our tests on ten oxides and oxychlorides of divalent Cu, the gap in r²SCAN with a U missed measured ones by 0.4 eV on average, and was from 1.0 too narrow to 0.4 too wide.", "r²SCAN+U can choose the wrong magnetic order, or give one to a crystal that really has none.", "Where Cu is beyond divalent, the gap and the moments can be false: r²SCAN with a U gave both to LaCuO₃, whose films are paramagnetic metals (Wang et al., arXiv:2504.07369, 2025).", "With a U, an order of the d orbitals can distort a crystal far more than it really does."], "caution": "Some of these results are doubtful; see the notes after them.", "structure": {"cell": {"a": 8.081, "b": 8.344, "c": 8.359, "alpha": 60.41, "beta": 61.29, "gamma": 87.5}, "sites": [["Cu", "1a", 0, 0, 0], ["Cu", "1e", 0.5, 0.5, 0], ["Mn", "2i", 0.0615, 0.3531, 0.2938], ["Mn", "2i", 0.4304, 0.1385, 0.7168], ["P", "2i", 0.2438, 0.0479, 0.1983], ["P", "2i", 0.2595, 0.7624, 0.7707], ["P", "2i", 0.2736, 0.4754, 0.4689], ["O", "2i", 0.0542, 0.6891, 0.837], ["O", "2i", 0.0731, 0.8856, 0.3959], ["O", "2i", 0.0934, 0.4914, 0.6352], ["O", "2i", 0.2235, 0.092, 0.0001], ["O", "2i", 0.2363, 0.919, 0.8295], ["O", "2i", 0.2563, 0.2345, 0.1937], ["O", "2i", 0.2606, 0.4873, 0.2851], ["O", "2i", 0.2904, 0.2713, 0.5949], ["O", "2i", 0.3329, 0.6074, 0.8931], ["O", "2i", 0.393, 0.8635, 0.5243], ["O", "2i", 0.4452, 0.015, 0.1518], ["O", "2i", 0.4541, 0.6331, 0.3502]], "relaxed_in": "r²SCAN+U (U = 3 eV on Cu and 1.7 eV on Mn)", "before_relaxation": {"source": "a calculated one from the Alexandria database", "space_group": "R-3c", "cell": {"a": 8.545, "c": 20.834}, "sites": [["Cu", "6b", 0, 0, 0], ["Mn", "12c", 0, 0, 0.1421], ["P", "18e", 0.291, 0, 0.25], ["O", "36f", 0.0007, 0.196, 0.1881], ["O", "36f", 0.0209, 0.1828, 0.923]]}}, "values": {"formation_energy_eV_per_atom": -2.096, "energy_above_hull_meV_per_atom": 50, "band_gap_eV": 0.92, "gap_is_direct": false, "least_direct_gap_eV": 1.33, "density_g_per_cm3": 3.66, "volume_Å3_per_atom": 11.55, "magnetic_order": "ferrimagnetic", "kind_of_order_is_decided_in_this_method": false, "net_moment_μB_per_formula_unit": 7.0, "dimensions_of_bonding": 3, "is_polar": false, "nearest_neighbours_Å": {"P–O": 1.49, "Mn–O": 1.83, "Cu–O": 1.92}, "neighbours": {"Cu1": "6 O (2 at 1.99, 2 at 2.09 and 2 at 2.71 Å)", "Cu2": "6 O (2 at 1.92, 2 at 2.18 and 2 at 2.28 Å, the nearest two 180° apart)", "Mn1": "6 O (5 at 1.87 to 2.06 and 1 at 2.62 Å) [MnO₆ octahedron, uneven bonds, angles 69 to 105°]", "Mn2": "6 O at 1.83 to 1.97 Å [MnO₆ octahedron, angles 77 to 101°]", "P1, P2 and P3": "4 O at 1.49 to 1.60 Å", "O1, O2, O3, O11 and O12": "1 P at 1.49 to 1.53 Å and 1 Mn at 1.85 to 2.06 Å (P–O–Mn 136 to 152°)", "O4, O5 and O7": "1 P at 1.54 to 1.60 Å, 1 Mn at 1.95 to 1.97 Å and 1 Cu at 1.99 to 2.18 Å", "O6": "1 P at 1.54 Å, 1 Mn at 1.89 Å (P–O–Mn 132°) and 1 Cu at 2.28 Å", "O8": "1 P at 1.54 Å, 1 Mn at 1.85 Å (P–O–Mn 141°) and 1 Cu at 2.71 Å", "O9": "1 P at 1.51 Å, 1 Cu at 1.92 Å (P–O–Cu 157°) and 1 Mn at 2.62 Å", "O10": "1 P at 1.53 Å and 1 Mn at 1.83 Å (P–O–Mn 151°)"}, "shortest_distances_of_other_pairs_Å": {"Cu–Mn": 2.96}, "lowest_mixture_of_other_formulas": [{"formula": "MnPO4", "space_group": "P2_1/c", "share_of_atoms": 0.667, "formation_energy_eV_per_atom": -2.34, "structure_is_by_analogy": true}, {"formula": "Cu2P2O7", "space_group": "C2/c", "share_of_atoms": 0.306, "formation_energy_eV_per_atom": -1.918, "structure_is_from": "the Materials Project"}, {"formula": "O2", "share_of_atoms": 0.028}], "energy_above_that_mixture_meV_per_atom": 50}, "notes_on_the_results": {"notes": ["The crystal's relaxation moved far from the starting structure.", "The crystal's relaxation began in space group R-3c with 36 atoms in the primitive cell, and didn't keep that symmetry.", "Through its 6 O, each Cu shares faces with 2 Mn, and corners with 6 P. Through its 6 O, each Mn shares a face with 1 Cu, and corners with 6 P. Through its 4 O, each P shares corners with 2 Cu and 4 Mn.", "No other structure of this formula was found to lie lower.", "The magnetic order is undecided, since the lowest states are too close to rank with confidence.", "The gap depends on the order: in r²SCAN+U and on the same k-points, another state, with a net moment of 1.0 μB per formula unit, has a gap that is 0.06 eV wider.", "Occupations of the d shells' natural orbitals, out of 1 for each spin, with U = 3 eV on Cu and 1.7 eV on Mn: Cu1, majority 1.00 × 3, 0.99 × 2 and minority 1.00 × 3, 0.99, 0.28; Cu2, majority 1.00 × 2, 0.99 × 3 and minority 1.00 × 3, 0.99, 0.23; Mn2, majority 0.99 × 3, 0.46, 0.45 and minority 0.31, 0.29, 0.15, 0.14, 0.13; Mn1, majority 0.99 × 3, 0.98, 0.42 and minority 0.24, 0.12, 0.09, 0.07, 0.06.", "The electrons with a U may settle in several states, and this is the lowest that a search found in this cell. The orbitals with a U have less symmetry than the starting structure, and the atoms were free to follow.", "The band gap runs from the top of the valence bands at the zone-boundary point k = (0.5, 0.5, 0.5) in the majority spin to the bottom of the conduction bands at the zone-boundary point k = (0.5, 0, 0) in the other. The least direct gap within one spin lies at the zone-boundary point k = (0, 0, 0.5). Here k is in the reciprocal axes of the conventional cell."]}, "run_times": {"relaxation_and_ground_state": ["The learned potential PET-OMat, first guess at the structure, which DFT may not use (36 atoms): 9 s on 4 vCPUs (AMD EPYC).", "r²SCAN+U single point (36 atoms, 3×3×3 k-mesh, spin-polarised): 79 s on 4 vCPUs (AMD EPYC).", "r²SCAN+U search for the lowest filling of the orbitals, 4 runs (36 atoms, spin-polarised, light settings): from 65 s (8 k-points) to 9.4 min (9 k-points) on 4 vCPUs (AMD EPYC), summing to 19 min.", "r²SCAN+U single point, 7 runs (36 atoms, 3×3×3 k-mesh, spin-polarised): 46 s to 1.8 min each on 4 vCPUs (AMD EPYC), summing to 9.0 min.", "r²SCAN+U single point, 123 runs (spin-polarised): from 13 s (36 atoms, 24 k-points) to 4.2 min (72 atoms, 72 k-points) on 16 vCPUs (AMD EPYC), summing to 1.9 h.", "r²SCAN+U relaxation, 10 runs (spin-polarised): from 62 s (36 atoms, 48 k-points, 7 steps) to 6.3 min (36 atoms, 105 k-points, 15 steps) on 16 vCPUs (AMD EPYC), summing to 29 min.", "r²SCAN+U single point with band energies, 2 runs (36 atoms, 6×6×6 k-mesh, spin-polarised): 2.3 min (bands at 66 k-points) and 2.7 min (bands at 228 k-points) on 16 vCPUs (AMD EPYC).", "Together these used 42 vCPU-hours."]}}